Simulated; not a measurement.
{"property": "migration barrier of a dopant or an impurity", "host": "Ga2O3", "host_structure": "β-phase", "guest": "S", "defect": "interstitial S", "charge": 0, "unpaired_electrons": 0, "choice_of_charge": "A rough first look in r²SCAN tried the charges +2, 0 and −2. This one was taken as the lowest of those over part of the gap. It needn't be the stable one at a given Fermi level.", "definition": "The highest point of the lowest path that was found on which the guest can travel without end in at least one direction, counted from the defect's lowest form (a form is a relaxed local minimum), at a fixed charge and spin. As for diffusion in equilibrium, the path needn't pass through that form, though a guest that starts there has to get out of it first. The guest may take a host atom's site while that atom stays beside it (within 3.3 Å for the lowest form, unless the path has a lower one, and about 4.5 Å on the way, or 0.3 Å more in the larger cell). It leaves out the energy to form the defect, and any trapping at others.", "method": "Plane-wave PAW DFT in our DFT code, on the host's r²SCAN lattice, with the supercell fixed and all atoms free. Forms were relaxed from many starts and joined by climbing-image elastic bands, in r²SCAN at 420 eV, in 90 sites with one mean-value k-point. The search then went on from its low forms and hops in 240 sites with one mean-value k-point. In all it took 148 relaxations and 133 bands in r²SCAN. r²SCAN's barrier is from single points on the deciding structures, at 520 eV with 2×2×2 k-points. HSE06's adds to each of those the change from r²SCAN to HSE06 in the 90-site cell, where both relaxed the forms and the bands. HSE06 had no search of its own. The barrier has no spin polarisation. Single points at 420 eV, with the searches' k-points, then tested the lowest form and the highest saddle against r²SCAN's triplet and, if that lay under 2.5 eV above, against a start with opposite spins. Warnings about magnetism can come from those. There is no zero-point, thermal, spin–orbit or added dispersion term.", "known_errors": "Against measured barriers of interstitials, r²SCAN missed 13 in covalent semiconductors, mostly silicon, by 0.11 eV on average (at worst 0.75 too low); 5 of H, Li and He in TiO₂, SnO₂ and In₂O₃ by 0.42 eV on average (at worst 1.15 too low); and 10 loosely measured ones, most in nitrides, by 0.43 eV on average (at worst 1.15 too low). HSE06 did about as well. None was of a halogen or in HfO₂, ZrO₂ or Al₂O₃, and a measured barrier can include trapping or be along a harder direction. The search can miss a lower form or path. A second one, with other random starts and twice the effort, moved 3 of 97 barriers by over 0.1 eV. VASP, on the same structures, came within 0.02 eV of 18 r²SCAN barriers of closed-shell defects in hosts with a gap, on average, and 0.11 at worst.", "migration_barrier_eV": {"r2SCAN": 0.44, "HSE06": 0.46}, "r2SCAN_barrier_is_for_travel": "along [0 1 0]", "directions": {"about": "These are r²SCAN's as relaxed, and those by extent count from form A. Directions and planes are in the conventional cell, and stand for their equivalents, which together may span more dimensions than one path does. All but the lowest had a lighter search, and so are upper bounds.", "r2SCAN_barriers_by_extent_of_travel_eV": {"along [0 1 0]": 0.44, "within the (2 0 -1) plane": 2.15, "in all three dimensions": 2.34}, "if_it_never_rests_on_a_host_site": {"r2SCAN_barrier_eV": 0.12, "from_a_form_whose_r2SCAN_energy_is_eV": 0.32, "which_is": "S between the sites. Nearest to the guest are 1 O at 1.67 Å."}}, "path": {"about": "Structures and energies here are r²SCAN's as relaxed, before the final single points, and energies count from form A. A letter stands for all of a form's copies by symmetry, and a hop may be taken either way. Up to five of the lowest forms are listed, with those on the path. Other atoms than those named may lie well off their sites.", "forms": {"A": {"r2SCAN_energy_eV": 0.0, "is": "S on a site of O, with a displaced O atom 1.6 Å from it. Nearest to the guest are 1 O at 1.55 Å."}, "B": {"r2SCAN_energy_eV": 0.32, "is": "S between the sites. Nearest to the guest are 1 O at 1.67 Å."}, "C": {"r2SCAN_energy_eV": 0.43, "is": "S 1.0 Å from a site of O. Nearest to the guest are 1 O at 1.68 Å."}, "D": {"r2SCAN_energy_eV": 0.73, "is": "S 0.6 Å from a site of O, with a displaced O atom 1.6 Å from it. Nearest to the guest are 1 O at 1.57 Å."}, "E": {"r2SCAN_energy_eV": 1.33, "is": "S 0.8 Å from a site of O, with a displaced O atom 1.6 Å from it. Nearest to the guest are 1 O at 1.62 Å."}}, "hops": [{"hop": 1, "between": ["B", "B"], "largest_moves": "S by 0.8 Å", "r2SCAN_energies_along_it_eV": [0.32, 0.36, 0.36, 0.36, 0.32]}, {"hop": 2, "between": ["B", "B"], "largest_moves": "S by 1.0 Å", "r2SCAN_energies_along_it_eV": [0.32, 0.38, 0.44, 0.38, 0.32], "is_the_highest": true}], "a_sequence_of_hops_that_repeats": [1, 2], "at_the_highest_saddle": "Nearest to the guest are 2 O at 1.90 to 1.91 Å and 2 Ga at 2.28 Å.", "r2SCAN_top_of_the_lowest_path_found_that_passes_through_A_as_relaxed_eV": 1.0}, "r2SCAN_as_relaxed_by_sites_in_the_supercell_eV": {"90": 0.5, "240": 0.44, "90, for the larger cell's form and saddle": 0.45}, "structures": {"about": "The cells are the host's r²SCAN ones. The atoms are those within 4.5 Å of the guest, in Å from it, as r²SCAN relaxed them. The saddle needn't lie beside the lowest form.", "space_group": "C2/m (12)", "conventional_cell_ang": [[12.255, 0.0, 0.0], [0.0, 3.039, 0.0], [-1.386, 0.0, 5.64]], "supercell_ang": [[13.641, 0.0, -5.64], [-2.772, 9.117, 11.281], [-2.772, -9.117, 11.281]], "lowest_form": ["S 0.00 0.00 0.00", "O -1.53 0.00 -0.20", "Ga 0.70 0.00 2.15", "Ga 0.51 1.70 -1.46", "Ga 0.51 -1.70 -1.46", "O 0.61 0.00 -2.74", "O 2.37 -1.53 -0.94", "O 2.37 1.53 -0.94", "O -1.44 1.64 -2.06", "O -1.44 -1.64 -2.06", "O 1.58 -1.58 2.03", "O 1.58 1.58 2.03", "O 0.10 -3.09 -0.14", "O 0.10 3.09 -0.13", "Ga -2.75 -1.49 -0.63", "Ga -2.75 1.49 -0.63", "O -0.85 0.00 3.09", "O -2.51 -1.61 1.23", "O -2.51 1.61 1.23", "Ga 3.35 0.00 -0.65", "Ga 0.52 3.05 1.65", "Ga 0.52 -3.05 1.65", "Ga -2.74 0.00 2.30", "Ga -1.27 0.00 -3.41", "O 3.77 0.00 1.14", "O -3.84 0.00 -0.97", "O 0.64 3.12 -2.74", "O 0.64 -3.12 -2.74", "O -0.79 -3.04 2.98", "O -0.79 3.04 2.98", "Ga 3.49 1.54 2.30", "Ga 3.49 -1.54 2.30", "Ga 1.96 0.00 -4.03"], "highest_saddle": ["S 0.00 0.00 0.00", "O 1.59 -0.74 -0.75", "O -1.59 0.74 0.75", "Ga -1.68 0.73 -1.35", "Ga 1.68 -0.73 1.35", "Ga 1.69 0.85 -1.95", "Ga -1.69 -0.85 1.95", "O -0.30 0.82 -2.65", "O 0.30 -0.82 2.65", "O 1.35 2.35 -0.72", "O -1.35 -2.35 0.72", "Ga 1.63 2.25 1.10", "Ga -1.63 -2.25 -1.10", "O 2.69 0.78 1.48", "O -2.69 -0.78 -1.48", "O -0.30 -2.24 -2.44", "O 0.30 2.24 2.44", "Ga 1.61 -2.31 -1.86", "Ga -1.61 2.31 1.86", "O 2.64 -2.28 1.47", "O -2.64 2.28 -1.47", "O 1.75 -0.73 -3.28", "O -1.75 0.73 3.28", "O 3.56 0.81 -1.53", "O -3.56 -0.81 1.53", "Ga -0.14 -0.72 -3.94", "Ga 0.14 0.72 3.94", "O 1.21 -3.77 -0.62", "O -1.21 3.77 0.62", "Ga 1.64 -3.80 1.16", "Ga -1.64 3.80 -1.16", "O 1.77 2.32 -3.27", "O -1.77 -2.32 3.27", "O 3.51 -2.30 -1.50", "O -3.51 2.30 1.50"]}, "warnings_in_any_run_including_those_set_aside": {"cutoff_below_recommended": "The cutoff of 420 eV is below the recommended 500 eV.", "neb_end_point": "The last end point is at least 0.015 eV higher than another geometry on the same side of the energy maximum, so the barrier from this end point is underestimated.", "barrier_in_doubt": "The path is highest at an end point, so it has no barrier, to the accuracy of force_tolerance.", "lost_moment": "An atom or the cell lost its initial magnetic moment."}, "run_times": ["a first look at one charge, with several r²SCAN relaxations side by side, in our DFT code (91 atoms): 413 s on 16 vCPUs (AMD EPYC).", "a stretch of the search, which is many r²SCAN relaxations and elastic bands, in our DFT code, 5 runs (91 to 241 atoms): 1,638 to 6,655 s each on 16 vCPUs (AMD EPYC).", "r²SCAN single point, in our DFT code, 2 runs (91 atoms): 22 to 24 s each on 16 vCPUs (AMD EPYC).", "r²SCAN single point, at the higher cutoff and on the finer mesh, in our DFT code, 3 runs (241 atoms): 246 to 316 s each on 16 vCPUs (AMD EPYC).", "relaxations in r²SCAN and then in HSE06, in our DFT code (91 atoms): 73 s on 16 vCPUs (AMD EPYC).", "elastic bands in r²SCAN and then in HSE06, with their ends' relaxations, in our DFT code, 2 runs (91 atoms): 283 to 367 s each on 16 vCPUs (AMD EPYC).", "HSE06 single point, in our DFT code (91 atoms): 62 s on 16 vCPUs (AMD EPYC).", "r²SCAN single points that test a closed shell against spin-polarised states, in our DFT code, 3 runs (91 to 241 atoms): 38 to 346 s each on 16 vCPUs (AMD EPYC)."]}